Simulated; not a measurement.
{"formula": "CsPuSiS4", "space_group": "P-1", "property": "relaxed structure and formation energy", "method": {"name": "r²SCAN+rVV10", "program": "dft", "known_error": "On compounds of Pa to Cm in our tests, with or without rVV10, it missed over 50 measured formation enthalpies by 0.07 to 0.08 eV per atom and 147 volumes by 2.2% on average."}, "notes": ["A learned potential took the relaxation's first steps, and DFT finished it. No distortion of lower symmetry was looked for, except any that an order of spins or orbitals brings, so the crystal may be unstable against one.", "The values with spin–orbit coupling rest on a further run, with no atom moved and the spins started along c. All the others leave it out. With Pa to Cm we haven't tested the coupling's effect on the formation energy against measurement, and it can differ much between functionals and between programs.", "The hull is built from a list of measured and predicted phases of these elements, in the same method. Most of those were relaxed by a learned potential and then loosely by DFT, which in a few left the potential's cell as it was.", "In our tests the cohesive energies of Th to Cm missed by up to 1 eV per atom.", "The density takes Pu's mass number as 244.", "A label such as S1 counts that element's sites, in the structure's order.", "A partly filled 5f shell has several states in r²SCAN, and a calculation can end in one that is up to 0.1 eV per atom above the lowest, with another gap and another ranking of the magnetic orders. An order of the 5f electrons can distort a crystal far more here than it really does: in our tests it strained a cubic one by 3.5%.", "The moments on plutonium are the spins alone, without the orbital moment, which opposes the spin and is usually as large or larger. The real moments on plutonium, and their order, may be quite different, or they may vanish. With five 5f electrons plutonium's real moment is about 1 μB at most, and with six it is zero, so a larger spin here doesn't mean a larger real moment.", "Plutonium has no stable isotope, so this crystal is radioactive.", "With spin–orbit coupling a gap in r²SCAN+rVV10 is usually too narrow, so it needn't be nearer the real one than the gap without.", "r²SCAN+rVV10 can choose the wrong magnetic order, or give one to a crystal that really has none."], "caution": "Some of these results are doubtful; see the notes after them.", "structure": {"cell": {"a": 6.428, "b": 6.71, "c": 9.349, "alpha": 89.77, "beta": 70.76, "gamma": 84.72}, "sites": [["Cs", "2i", 0.2249, 0.2501, 0.0631], ["Pu", "2i", 0.2694, 0.2873, 0.5438], ["Si", "2i", 0.2912, 0.7468, 0.329], ["S", "2i", 0.0912, 0.7633, 0.1905], ["S", "2i", 0.0943, 0.7249, 0.5606], ["S", "2i", 0.4752, 0.5115, 0.7187], ["S", "2i", 0.4915, 0.9874, 0.3064]], "relaxed_in": "r²SCAN+rVV10", "before_relaxation": {"source": "a calculated one from the Alexandria database", "space_group": "P2_1/m", "cell": {"a": 6.505, "b": 6.704, "c": 9.508, "beta": 108.26}, "sites": [["Cs", "2e", 0.2312, 0.25, 0.4364], ["Pu", "2e", 0.2705, 0.25, 0.9521], ["Si", "2e", 0.7156, 0.25, 0.8379], ["S", "2e", 0.9055, 0.25, 0.6932], ["S", "2e", 0.915, 0.25, 0.0626], ["S", "4f", 0.4986, 0.0008, 0.8033]]}}, "values": {"formation_energy_eV_per_atom": -1.578, "energy_above_hull_meV_per_atom": 0, "cohesive_energy_eV_per_atom": 4.66, "band_gap_eV": 0.83, "gap_is_direct": true, "least_direct_gap_eV": 0.83, "density_g_per_cm3": 4.67, "volume_Å3_per_atom": 27.07, "magnetic_order": "ferromagnetic", "kind_of_order_is_decided_in_this_method": false, "net_moment_μB_per_formula_unit": 5.0, "formation_energy_with_spin_orbit_eV_per_atom": -1.564, "band_gap_with_spin_orbit_eV": 0.64, "dimensions_of_bonding": 3, "is_polar": false, "nearest_neighbours_Å": {"Si–S": 2.1, "Pu–S": 2.82, "Cs–S": 3.44}, "neighbours": {"Cs": "9 S (8 at 3.44 to 3.69 and 1 at 4.24 Å) and 3 Si (1 at 3.95, 1 at 4.26 and 1 at 4.30 Å) [1 more S at 4.43 Å]", "Pu": "7 S at 2.82 to 3.03 Å", "Si": "4 S (1 at 2.10, 1 at 2.12 and 2 at 2.13 Å) [SiS₄ tetrahedron, angles 103 to 115°]", "S1": "1 Si at 2.10 Å, 1 Pu at 2.83 Å and 4 Cs (3 at 3.56 to 3.60 and 1 at 4.24 Å)", "S2": "1 Si at 2.13 Å, 2 Pu at 2.82 and 3.03 Å and 1 Cs at 3.44 Å", "S3 and S4": "1 Si at 2.12 to 2.13 Å, 2 Pu at 2.87 to 2.93 Å and 2 Cs at 3.62 to 3.69 Å"}, "shortest_distances_of_other_pairs_Å": {"Pu–Si": 3.4}, "lowest_mixture_of_other_formulas": [{"formula": "Cs2Si2S5", "space_group": "C2/c", "share_of_atoms": 0.643, "formation_energy_eV_per_atom": -1.208, "structure_is_by_analogy": true}, {"formula": "Pu2S3", "space_group": "Pnma", "share_of_atoms": 0.357, "formation_energy_eV_per_atom": -2.157, "structure_is_by_analogy": true}], "energy_above_that_mixture_meV_per_atom": -32}, "notes_on_the_results": {"notes": ["The crystal's relaxation began in space group P2_1/m with 14 atoms in the primitive cell, and didn't keep that symmetry.", "Through its 7 S, Pu shares edges with 3 Pu and 3 Si, and a corner with 1 Si. Through its 4 S, Si shares edges with 3 Pu, and a corner with 1 Pu. That count leaves out Cs.", "The formation energy is relative to bcc Cs, distorted δ-Pu (not its usual form, antiferromagnetic in r²SCAN+rVV10, unlike the real metal), diamond Si and orthorhombic S₈.", "Another structure of this formula, one built by analogy with a form of CsCeSiS₄, in space group Pnma, lies 9 meV per atom above the crystal.", "The magnetic order is undecided, since an order that lay near or below parallel spins in rougher runs has no final run on this structure.", "The band gap is direct, at Γ. Both edges of the gap belong to the majority spin. The valence bands are as high at the zone-boundary point k = (0.5, 0, 0), to within 0.01 eV. r²SCAN puts the filled 5f levels of plutonium too high and the empty ones too low, so the real gap may be much wider than r²SCAN's. Here k is in the reciprocal axes of the conventional cell."]}, "run_times": {"relaxation_and_ground_state": ["The learned potential PET-OMat, first guess at the structure, which DFT may not use (14 atoms): 9 s on 4 vCPUs (Intel Xeon).", "r²SCAN+rVV10 single point (14 atoms, 24 k-points, spin-polarised): 42 s on 4 vCPUs (AMD EPYC).", "r²SCAN+rVV10 single point, 22 runs (spin-polarised): from 11 s (14 atoms, 40 k-points, light settings) to 10 min (28 atoms, 64 k-points) on 16 vCPUs, summing to 31 min.", "r²SCAN+rVV10 relaxation, 2 runs (spin-polarised): 2.0 min (14 atoms, 60 k-points, 9 steps) and 22 min (28 atoms, 36 k-points, 13 steps) on 16 vCPUs.", "r²SCAN+rVV10 single point with band energies, 3 runs (14 atoms, spin-polarised): from 56 s (45 k-points, bands at 18 k-points) to 2.3 min (120 k-points, bands at 44 k-points) on 16 vCPUs (Intel Xeon), summing to 5.4 min.", "r²SCAN+rVV10+SOC single point with band energies, 2 runs (14 atoms, 45 k-points): 6.3 min (bands at 18 k-points) and 32 min (with a search for the band edges over many further k-points) on 16 vCPUs (Intel Xeon).", "Together these used 27 vCPU-hours."]}}